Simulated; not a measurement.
{"formula": "In2SiTe", "space_group": "I-42d", "property": "Seebeck coefficient against doping and temperature", "of": {"carriers": "electrons"}, "method": {"name": "Boltzmann equation at a constant relaxation time, on HSE06's bands with spin–orbit coupling, as our own script fitted them to its levels and r²SCAN's", "program": "The DFT code and BoltzTraP2 26.3.1", "known_error": "In our tests on 16 doped crystals with gaps under 1 eV in r²SCAN, it missed 66 measured coefficients by 20 μV/K in the median, and nine in ten by under 70."}, "notes": ["BoltzTraP2 interpolated the bands from 164 k-points that symmetry leaves distinct, and misses further points near the edges by about 3 meV.", "Each mass is that of one parabolic band with as many electrons and the same conductivity or Seebeck coefficient.", "The values without an axis are for grains of all orientations side by side.", "While one sign of carrier conducts, the coefficient depends on how the relaxation time changes with energy, and not on its length. The second set of values has scattering in proportion to the density of states, which in doped crystals missed measurements by more, nearly always falling short, and sometimes had the wrong sign.", "Doping only moves the Fermi level in the static crystal's bands, which is crude at 10²¹ per cm³. Phonon drag and polarons are left out, and whether the crystal can be so doped or so heated isn't calculated.", "The remaining notes are on the crystal's structure and ground state.", "Without spin–orbit coupling, a narrow gap in r²SCAN+rVV10 of a compound of Sb, Te, Hg or Tl can be too wide as well as too narrow.", "With spin–orbit coupling a gap in r²SCAN+rVV10 is usually too narrow, so it needn't be nearer the real one than the gap without."], "caution": "Some of these results are doubtful; see the notes after them.", "structure": {"cell": {"a": 6.312, "c": 12.643}, "sites": [["In", "8d", 0.2011, 0.25, 0.125], ["Si", "4a", 0, 0, 0], ["Te", "4b", 0, 0, 0.5]], "relaxed_in": "r²SCAN+rVV10", "starting_structure": "a calculated one from the Alexandria database"}, "values": {"net_doping_per_cm3": [1e+18, 1e+19, 1e+20, 1e+21], "seebeck_coefficient_microvolt_per_K": {"300 K": [-167, -55, -81, null], "600 K": [-272, -146, -139, null], "900 K": [-406, -257, -188, null]}, "seebeck_coefficient_with_scattering_by_density_of_states_microvolt_per_K": {"300 K": [-118, -17, 24, null], "600 K": [-195, -42, 49, null], "900 K": [-266, -93, 25, null]}, "seebeck_coefficient_by_axis_microvolt_per_K": {"a": {"300 K": [-167, -54, -81, null], "600 K": [-272, -146, -139, null], "900 K": [-406, -258, -190, null]}, "c": {"300 K": [-168, -56, -82, null], "600 K": [-274, -148, -138, null], "900 K": [-406, -256, -184, null]}}, "conductivity_over_relaxation_time_1e18_per_ohm_m_s": {"300 K": [0.35, 2.8, 17, null], "600 K": [0.31, 2.5, 16, null], "900 K": [0.23, 2.0, 14, null]}, "conductivity_over_relaxation_time_by_axis_1e18_per_ohm_m_s": {"a": {"300 K": [0.37, 2.9, 17, null], "600 K": [0.32, 2.6, 16, null], "900 K": [0.24, 2.1, 15, null]}, "c": {"300 K": [0.33, 2.6, 16, null], "600 K": [0.28, 2.3, 15, null], "900 K": [0.22, 1.9, 13, null]}}, "undoped_seebeck_coefficient_microvolt_per_K": {"600 K": -584, "900 K": -394}, "undoped_seebeck_coefficient_with_scattering_by_density_of_states_microvolt_per_K": {"600 K": -829, "900 K": -552}, "undoped_seebeck_coefficient_by_axis_microvolt_per_K": {"a": {"600 K": -577, "900 K": -393}, "c": {"600 K": -599, "900 K": -398}}, "undoped_conductivity_over_relaxation_time_1e18_per_ohm_m_s": {"600 K": 0.00017, "900 K": 0.0083}, "undoped_conductivity_over_relaxation_time_by_axis_1e18_per_ohm_m_s": {"a": {"600 K": 0.00017, "900 K": 0.0086}, "c": {"600 K": 0.00015, "900 K": 0.0077}}, "undoped_carriers_of_each_sign_per_cm3": {"600 K": 440000000000000.0, "900 K": 2.8e+16}, "fermi_level_above_the_conduction_band_bottom_eV": {"300 K": [0.04, 0.2, 0.4, null], "600 K": [-0.01, 0.16, 0.37, null], "900 K": [-0.11, 0.09, 0.32, null]}, "conductivity_mass_in_electron_masses": {"300 K": [0.08, 0.1, 0.17, null], "600 K": [0.092, 0.11, 0.18, null], "900 K": [0.12, 0.14, 0.2, null]}, "seebeck_mass_in_electron_masses": {"300 K": [0.072, 0.086, 0.61, null], "600 K": [0.088, 0.14, 0.59, null], "900 K": [0.17, 0.24, 0.62, null]}, "highest_power_factor_over_relaxation_time_1e10_W_per_m_K2_s": {"300 K": 12, "600 K": 40, "900 K": 77}, "doping_at_that_power_factor_per_cm3": {"300 K": 2e+20, "600 K": 3e+20, "900 K": 4e+20}, "seebeck_coefficient_at_that_power_factor_microvolt_per_K": {"300 K": -69, "600 K": -98, "900 K": -128}, "with_a_coefficient_of_at_least_100_microvolt_per_K": {"highest_power_factor_over_relaxation_time_1e10_W_per_m_K2_s": {"300 K": 1.0, "600 K": 40}, "doping_at_that_power_factor_per_cm3": {"300 K": 2e+18, "600 K": 3e+20}, "seebeck_coefficient_at_that_power_factor_microvolt_per_K": {"300 K": -134, "600 K": -100}}, "gap_of_these_bands_eV": 0.98}, "ground_state": {"method": "r²SCAN+rVV10", "program": "dft", "energy_above_hull_meV_per_atom": 81, "magnetic_order": "none"}, "notes_on_the_results": {"notes": ["The bands are r²SCAN's, corrected by a fit to HSE06's own levels at 46 k-points. Near the edges the fit misses a point that is left out of it by about 2 meV, on average.", "The bands have a gap of 0.98 eV, against a gap of 0.73 eV in r²SCAN with spin–orbit coupling. HSE06 was made self-consistent on a thin k-mesh, which can widen a narrow gap by about 0.05 eV.", "Within 0.3 eV of their bottom, the conduction bands have minima at Γ (one valley).", "The undoped values hang on the gap, and the coefficient above all on the assumption that electrons and holes have the same relaxation time. At 600 and 900 K they hold only for a perfect crystal, since a real one's defects can outnumber so few carriers. At 600 K the coefficient can be tens of μV/K off, since the sums count no state over 18 kT from the Fermi level. At 300 K the gap is too wide for the sums to give them.", "A null Seebeck coefficient at one doping is where the Fermi level would lie over 0.5 eV beyond the gap, which wasn't calculated.", "The highest power factor is sought among the dopings of 10¹⁷ to 10²¹ per cm³ that give the coefficient the carriers' own sign, and leave the Fermi level within 0.5 eV of the gap. At 600 and 900 K it is still rising at one of those limits. At 300 and 600 K its coefficient is under 100 μV/K in size, so the carriers' own conduction of heat would leave a poor thermoelectric."]}, "run_times": {"this_property": ["r²SCAN single point, 2 runs (8 atoms): 7 s (36 k-points) and 9 s (147 k-points) on 4 vCPUs (AMD EPYC).", "r²SCAN single point with band energies, 4 runs (8 atoms, 5×5×5 k-mesh): from 7 s (bands at 11 k-points) to 19 s (bands at 61 k-points) on 4 vCPUs (AMD EPYC), summing to 50 s.", "r²SCAN+SOC single point with band energies, 4 runs (8 atoms, 75 k-points): from 12 s (bands at 17 k-points) to 35 s (bands at 87 k-points) on 16 vCPUs (AMD EPYC), summing to 86 s.", "r²SCAN+SOC single point with band energies, 3 runs (8 atoms, 75 k-points): from 16 s (bands at 5 k-points) to 21 s (bands at 4 k-points) on 4 vCPUs (AMD EPYC), summing to 58 s.", "Gaussian-process model of a hybrid's correction to the bands, 3 runs: 1 s each on 4 vCPUs (AMD EPYC), summing to 3 s.", "HSE06+SOC single point with band energies, 2 runs (8 atoms, 16 k-points, light settings): 93 s (bands at 18 k-points) and 2.3 min (bands at 23 k-points) on 16 vCPUs (AMD EPYC).", "BoltzTraP2, band interpolation and Boltzmann transport (8 atoms, 14 bands, 164 irreducible k-points): 8 s on 4 vCPUs (AMD EPYC).", "BoltzTraP2, band interpolation and search for valleys (8 atoms, 14 bands, 164 irreducible k-points): 9 s on 4 vCPUs (AMD EPYC).", "Together these used 94 vCPU-minutes."]}}